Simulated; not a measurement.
{"formula": "Zr3Ru5Si2", "space_group": "P4/mbm", "property": "electric field gradients and quadrupole couplings", "method": {"name": "r²SCAN", "program": "dft", "known_error": "In our tests on 74 crystals, 83 quadrupole couplings of various elements lay typically 10% from the measured ones, and within 25% four times in five, though small ones can be far off."}, "notes": ["The gradients are for atoms at rest. Vzz is the tensor's principal value of largest size. A coupling is the size of eQVzz/h, for the isotope's tabulated quadrupole moment Q (Stone, IAEA, INDC(NDS)-0833, 2021). A site's number counts its element's sites in the structure's order."], "caution": "Some of these results are doubtful; see the notes after them.", "structure": {"cell": {"a": 9.818, "c": 3.276}, "sites": [["Zr", "2a", 0, 0, 0], ["Zr", "4g", 0.1733, 0.6733, 0], ["Ru", "2c", 0, 0.5, 0.5], ["Ru", "8j", 0.07, 0.2131, 0.5], ["Si", "4g", 0.3748, 0.8748, 0]], "relaxed_in": "r²SCAN", "starting_structure": "a calculated one from the Alexandria database"}, "values": {"sites": {"Zr1": {"Vzz_1e21_V_per_m2": -0.08, "asymmetry": 0.0, "isotope": "91Zr", "quadrupole_coupling_size_MHz": 0.355, "highest_NQR_line_MHz": 0.106}, "Zr2": {"Vzz_1e21_V_per_m2": -3.33, "asymmetry": 0.19, "isotope": "91Zr", "quadrupole_coupling_size_MHz": 14.2, "highest_NQR_line_MHz": 4.22}, "Ru1": {"Vzz_1e21_V_per_m2": 10.6, "asymmetry": 0.12, "Vzz_axis": "along c", "isotope": "101Ru", "quadrupole_coupling_size_MHz": 117, "highest_NQR_line_MHz": 35.1}, "Ru2": {"Vzz_1e21_V_per_m2": 8.02, "asymmetry": 0.96, "Vzz_axis": "along c", "isotope": "101Ru", "quadrupole_coupling_size_MHz": 89.2, "highest_NQR_line_MHz": 23.8}, "Si": {"Vzz_1e21_V_per_m2": -0.78, "asymmetry": 0.7}}}, "ground_state": {"method": "r²SCAN", "program": "dft", "energy_above_hull_meV_per_atom": 0, "magnetic_order": "none"}, "notes_on_the_results": {"notes": ["By Löwdin's projections, Ru1's d orbitals hold 7.52 electrons, and dxy + dx²−y² − (dxz + dyz)/2 − dz² is +0.03, with z along the axis of Vzz; Ru2's d orbitals hold 7.47 electrons, and dxy + dx²−y² − (dxz + dyz)/2 − dz² is +0.06, with z along the axis of Vzz. These counts move charge from anions to cations, so they compare only between sites with like neighbours, and to about 0.03 electron. A positive imbalance makes Vzz more positive, but uneven p orbitals, which aren't counted, often outweigh it.", "At Zr1, Zr2 and Si, a coarser mesh of k-points may change the gradient by up to a quarter, or by 0.04 × 10²¹ V/m² where it is small.", "Where the asymmetry is near 1, Vzz's sign and axis say little."]}, "run_times": {"this_property": ["r²SCAN single point with electric field gradients, 2 runs (20 atoms): 10 s (288 k-points) and 16 s (600 k-points) on 16 vCPUs (AMD EPYC).", "r²SCAN single point (20 atoms, 288 k-points): 13 s on 16 vCPUs (AMD EPYC).", "Together these used 10 vCPU-minutes."]}}